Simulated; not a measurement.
{"formula": "Tl3Nd2SmSe6", "space_group": "C2/m", "property": "relaxed structure and formation energy", "method": {"name": "r²SCAN+rVV10", "program": "our DFT code"}, "notes": ["A learned potential took the relaxation's first steps, and DFT finished it. No distortion of lower symmetry was looked for, except any that an order of spins or orbitals brings, so the crystal may be unstable against one.", "The values with spin–orbit coupling rest on a further run, with no atom moved. All the others leave it out. In our tests on six compounds, our DFT code and VASP differed by 0.01 eV per atom on average in the coupling's effect on the formation energy.", "The hull is built from a list of measured and predicted phases of these elements, in the same method. Most of those were relaxed by a learned potential and then loosely by DFT, which in a few left the potential's cell as it was.", "A label such as Tl1 counts that element's sites, in the structure's order.", "Our list of phases has no other structure of this formula, so none was compared.", "Nd and Sm are calculated as trivalent, with their 4f electrons held in the core, so those moments and levels are left out. Their PAW files are pslibrary's, regenerated with an added f projector that was set by agreement with VASP.", "Holding 4f in the core leaves false steps in formation energy from one lanthanide to the next. The energy above the hull mostly cancels these steps. A frozen 4f shell overstates the lanthanides' contraction. In our r²SCAN tests against measured cells, insulators' volumes were typically 2% too large with Pr or Nd and 1 to 2% too small with Dy to Tm, against 0.5% too large with Y, La or Lu. Sm's empty 4f level may really lie below the conduction band, and narrow the gap.", "The gap in r²SCAN+rVV10 is typically 20 to 30% too narrow, by our tests.", "Its values with spin–orbit coupling are our DFT code's without it, plus the changes that VASP finds in r²SCAN, since our DFT code can't add it with our PAW files that hold 4f electrons in the core."], "values": {"formation_energy_eV_per_atom": -1.589, "energy_above_hull_meV_per_atom": 0, "band_gap_eV": 1.34, "gap_is_direct": false, "least_direct_gap_eV": 2.06, "density_g_per_cm3": 7.01, "volume_Å3_per_atom": 30.1, "magnetic_order_without_4f_moments": "none", "formation_energy_with_spin_orbit_eV_per_atom": -1.555, "band_gap_with_spin_orbit_eV": 1.3, "least_direct_gap_with_spin_orbit_eV": 1.88, "dimensions_of_bonding": 3, "is_polar": false, "nearest_neighbours_Å": {"Sm–Se": 2.93, "Nd–Se": 2.96, "Tl–Se": 3.29}, "neighbours": {"Tl1": "6 Se (4 at 3.29 and 2 at 3.32 Å) [TlSe₆ octahedron, angles 80 to 100°]", "Tl2": "6 Se (2 at 3.29, 2 at 3.30 and 2 at 3.32 Å) [TlSe₆ octahedron, angles 80 to 100°]", "Nd": "6 Se at 2.96 Å [NdSe₆ octahedron]", "Sm": "6 Se at 2.93 Å [SmSe₆ octahedron]", "Se1": "1 Sm at 2.93 Å, 2 Nd at 2.96 Å and 3 Tl (2 at 3.30 and 1 at 3.32 Å)", "Se2": "1 Sm at 2.93 Å, 2 Nd at 2.96 Å and 3 Tl (2 at 3.29 and 1 at 3.32 Å)"}, "lowest_mixture_of_other_formulas": [{"formula": "TlNdSe2", "space_group": "R-3m", "share_of_atoms": 0.667, "formation_energy_eV_per_atom": -1.585, "structure_is_from": "the Materials Project"}, {"formula": "TlSmSe2", "space_group": "R-3m", "share_of_atoms": 0.333, "formation_energy_eV_per_atom": -1.599, "structure_is_from": "the Materials Project"}], "energy_above_that_mixture_meV_per_atom": 0}, "structure": {"cell": {"a": 7.374, "b": 12.772, "c": 8.054, "beta": 107.77}, "sites": [["Tl", "2a", 0, 0, 0], ["Tl", "4g", 0, 0.3326, 0], ["Nd", "4h", 0, 0.1666, 0.5], ["Sm", "2d", 0, 0.5, 0.5], ["Se", "4i", 0.2412, 0, 0.7132], ["Se", "8j", 0.2357, 0.3351, 0.7123]], "relaxed_in": "r²SCAN+rVV10", "before_relaxation": {"source": "a calculated one from the Alexandria database", "space_group": "C2/m", "cell": {"a": 7.464, "b": 12.928, "c": 8.144, "beta": 107.78}, "sites": [["Tl", "2a", 0, 0, 0], ["Tl", "4g", 0, 0.3329, 0], ["Nd", "4h", 0, 0.1666, 0.5], ["Sm", "2d", 0, 0.5, 0.5], ["Se", "4i", 0.2399, 0, 0.7106], ["Se", "8j", 0.2352, 0.3348, 0.7099]]}}, "notes_on_the_results": {"notes": ["Through its 6 Se, each Tl shares edges with 6 Tl, 4 Nd and 2 Sm, and corners with 4 Nd and 2 Sm. Through its 6 Se, Nd shares edges with 6 Tl, 3 Nd and 3 Sm, and corners with 6 Tl. Through its 6 Se, Sm shares edges with 6 Tl and 6 Nd, and corners with 6 Tl.", "The formation energy is relative to hcp Tl, double hcp Nd, rhombohedral Sm and trigonal Se.", "No moments survive from a start with parallel spins.", "The band gap is indirect, from the zone-boundary point k = (0, 0, 0.5) to the zone-boundary point k = (0.5, 0.5, −0.5). The least direct gap lies at a point near k = (0, 0.11, 0.5). Here k is in the reciprocal axes of the conventional cell.", "In VASP's r²SCAN, the gap with spin–orbit coupling is 1.36 eV, against 1.39 eV without it."], "on_the_method": {"known_error": "On compounds with a large volume per atom in our tests, it missed measured formation enthalpies by 0.06 eV per atom and volumes by 1.7% on average. Its competing phases and elements may have used any of our builds. Put on one zero, their energies agreed within 0.13 meV per atom in nine of ten, but about one magnetic run in fifty ended in another state."}}, "run_times": {"relaxation_and_ground_state": ["The learned potential PET-OMat, first guess at the structure, which DFT may not use (12 atoms): 10 s on 4 vCPUs (Intel Xeon).", "Our DFT code, r²SCAN+rVV10 single point (12 atoms, 3×3×3 k-mesh, spin-polarised): 15 s on 4 vCPUs (Intel Xeon).", "Our DFT code, r²SCAN+rVV10 relaxation, 2 runs (12 atoms): 10 s (5×5×5 k-mesh, 2 steps) and 12 s (3×3×3 k-mesh, 6 steps) on 16 vCPUs (Intel Xeon).", "Our DFT code, r²SCAN+rVV10 single point with band energies, 3 runs (12 atoms, 3×3×3 k-mesh): from 9 s (bands at 51 k-points) to 21 s (bands at 46 k-points) on 16 vCPUs, summing to 45 s."]}}